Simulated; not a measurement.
{"formula": "SrBi2Se4", "space_group": "R-3m", "property": "quasiparticle band gap", "method": {"name": "G₀W₀ from r²SCAN, without phonons or spin–orbit coupling, but for the values that name the coupling", "program": "dft", "known_error": "In our tests on nine simple compounds of Tl, Pb or Bi, G₀W₀ from r²SCAN was 0.3 eV too wide on average with spin–orbit coupling."}, "notes": ["For the gap with spin–orbit coupling, each band edge is moved as the coupling moves it in r²SCAN.", "The DFT code gives the quasiparticle levels, and our own scripts extrapolate them in plane waves and k-points and interpolate them onto a denser mesh of k-points.", "The remaining notes are on the crystal's structure and ground state.", "The ground state's two gaps alone don't show whether spin–orbit coupling has inverted the bands."], "values": {"band_gap_eV": 1.35, "gap_type": "direct", "valence_top_at": "Γ", "conduction_bottom_at": "Γ", "least_direct_gap_eV": 1.35, "numerical_error_eV": 0.06, "quasiparticle_weight_at_valence_top": 0.76, "quasiparticle_weight_at_conduction_bottom": 0.79, "gap_between_the_same_states_in_r²SCAN_eV": 0.98, "gap_between_the_same_states_with_bare_exchange_eV": 5.5, "band_gap_with_spin_orbit_eV": 0.72, "least_direct_gap_with_spin_orbit_eV": 0.72}, "structure": {"cell": {"a": 4.225, "c": 40.089}, "sites": [["Sr", "3a", 0, 0, 0], ["Bi", "6c", 0, 0, 0.4279], ["Se", "6c", 0, 0, 0.132], ["Se", "6c", 0, 0, 0.287]], "relaxed_in": "r²SCAN+rVV10", "starting_structure": "a calculated one, made by putting other elements into a structure from the Materials Project or the Crystallography Open Database and relaxing it with the learned potential PET-OMat"}, "ground_state": {"method": "r²SCAN+rVV10", "program": "dft", "energy_above_hull_meV_per_atom": 37, "band_gap_eV": 0.95, "band_gap_with_spin_orbit_eV": 0.33, "magnetic_order": "none"}, "notes_on_the_results": {"notes": ["G₀W₀ starts from r²SCAN without rVV10, whose gap on this structure is 0.98 eV.", "On 64 k-points, with the screening and the empty bands cut off at 100 eV, G₀W₀'s gap is an unconverged 1.20 eV. Extrapolating the mesh, from 25 and 64 points, changes that by +0.01 eV. Extrapolating the basis, by runs with harder PAW files and cutoffs of up to 260 eV on a coarser mesh, and by a remainder that is fitted to higher cutoffs in small cells, changes it by +0.14 eV. The numerical error is about ±0.06 eV, mostly from the basis.", "With the coupling, r²SCAN's least direct gap is 0.35 eV. Its bands are taken not to be inverted, since the states on the gap's two sides don't exchange their weights on the elements."]}, "run_times": {"this_property": ["G₀W₀@r²SCAN quasiparticle energies with their ground state, 4 runs (7 atoms): from 11 s (4 k-points, 521 bands, 100 eV screening cutoff) to 36 s (4 k-points, 1,054 bands, 165 eV screening cutoff) on 4 vCPUs (Intel Xeon), summing to 99 s.", "G₀W₀@r²SCAN quasiparticle energies with their ground state, 2 runs (7 atoms): 22 s (64 k-points, 521 bands, 100 eV screening cutoff) and 39 s (4 k-points, 2,027 bands, 260 eV screening cutoff) on 16 vCPUs (Intel Xeon).", "r²SCAN+rVV10 single point with band energies (7 atoms, 128 k-points, bands at 8 k-points): 13 s on 4 vCPUs (Intel Xeon).", "r²SCAN single point, 2 runs (7 atoms): 7 s (64 k-points) and 10 s (196 k-points) on 4 vCPUs (AMD EPYC).", "r²SCAN single point with band energies, 2 runs (7 atoms, 128 k-points): 9 s (bands at 3 k-points) and 20 s (bands at 88 k-points) on 4 vCPUs (AMD EPYC).", "r²SCAN+SOC single point with band energies (7 atoms, 100 k-points, with a search for the band edges over many further k-points): 11 s on 16 vCPUs (Intel Xeon).", "r²SCAN+SOC single point with band energies (7 atoms, 100 k-points, bands at 7 k-points): 24 s on 4 vCPUs (Intel Xeon).", "r²SCAN single point with band energies (7 atoms, 100 k-points, bands at 7 k-points): 9 s on 4 vCPUs (Intel Xeon).", "Together these used 32 vCPU-minutes."]}}